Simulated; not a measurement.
{"material": "amorphous SiO₂/largely crystalline HfO₂ with an oxide layer of 75% Ca and 25% Mg", "family": "dipole layers between amorphous silica and largely crystalline hafnia", "design": {"dopant": "Ca", "codopant": "Mg", "share": 25}, "added_cations_1e14_per_cm2": {"Ca": 5.44, "Mg": 1.81}, "method": "Learned potentials made this structure. NEP89 quenched the two films, and PET-MAD relaxed them, and then, with every mass set to 25 u, melted the middle of the stack at 5000 K, held it at 3200 K for 4.5 ps, cooled it to 1400 K in 9 ps and then to 100 K, and relaxed it. r²SCAN at 500 eV (PAW, Γ point, dipole correction) then relaxed it for up to 12 steps, towards 0.12 eV/Å. Atoms tagged 0 stayed where the potentials put them, and those tagged 2 moved as one body. The undoped stacks' and crystalline oxides' values were calculated beforehand in the DFT code, with the same PAW files. A threshold shift is the vacuum step of a blank, which is the same stack with a layer of HfO₂, less this stack's.", "check_against_measurements": "This method missed its check: for six elements, differences between mean shifts were 0.32 V off, where 0.25 was allowed and predicting no change gives 0.44. That supports a large change's direction, and not its size. The other quantities are unchecked. No measured shift was compared for Ca.", "limits": "There is no silicon channel, gate metal or fixed charge, and the layer was put at the interface by hand. The potentials have no explicit long-range electrostatics. PET-MAD's energies favour large dipoles more than r²SCAN's do, so it probably exaggerates differences between layers. The slab's free faces can set its gap. The melt's height is fixed by an assumed volume for each oxide, which the added thickness mostly repeats.", "note": "This is one small glass. Its step scatters from glass to glass by 0.6 to 1.2 V, depending on the layer, so only the mean of many is a prediction. A state's shares are as the DFT code divides it among the atoms, and another division would give other shares.", "zero_of_the_shifts": "The blank only adds HfO₂ to HfO₂, which should shift nothing, yet its vacuum step lies 0.26 ± 0.05 V from that of the stack with no layer, for an unknown cause. So the zero of these shifts is unsure by about that much, and those from the blank were mostly more negative than the measured ones.", "threshold_shift_of_all_cells_V": {"mean": -0.756, "standard_error": 0.079, "cells": 127, "mean_from_the_stack_with_no_layer": -0.495}, "r2SCAN": {"vacuum_step_hafnia_less_silica_eV": -1.862, "slab_gap_eV": 3.382, "highest_filled_state_shares": {"O": 0.94, "Si": 0.03, "Hf": 0.0, "Ca": 0.02, "Mg": 0.0}, "lowest_empty_state_shares": {"O": 0.41, "Si": 0.0, "Hf": 0.59, "Ca": 0.0, "Mg": 0.0}, "threshold_shift_V": 0.217, "largest_force_left_eV_per_angstrom": 1.616, "dopants": {"Ca": {"effective_coordination_number": 4.75, "oxygen_bond_angstrom": 2.34, "share_of_its_oxygens_on_Si": 0.67, "share_of_its_oxygens_on_Hf": 0.38}, "Mg": {"effective_coordination_number": 3.56, "oxygen_bond_angstrom": 2.043, "share_of_its_oxygens_on_Si": 0.75, "share_of_its_oxygens_on_Hf": 0.25}}, "Si_O_Si_bridges": 41, "oxygens_on_one_Si": 14, "O_O_bonds": 0}, "structure_from_the_learned_potentials": {"cell_angstrom": [10.5, 10.5, 29.0], "elements": "O O O O O O Si Si Si O O O Si O Si Si Si Si O O O O O Si O O O Si O O Si O O O Si O O O Si O O Si O O O O O Si Si O Si O O O O O Si O O Si O Si O Si Si Si O O Si O O O O Hf Hf O Hf Hf O O Hf O O O Hf O O O O O O O Hf O Hf O O O O O Hf Hf O O O Hf Hf Hf O Hf O Hf O O O Hf O Hf O O O O O Hf O O O O O Hf O O Hf O Hf O O O Hf O O Hf Hf O O O O Ca Ca Ca Ca O Mg O Ca O Ca O Mg O", "tags": "1100110000001101000110000111010110110110110000010000101110000101010101111222211212222121212221212122212221121111211212122121111222121111111122121111111111111111", "positions_angstrom": [[7.94, 5.015, 12.224], [3.289, 5.53, 10.975], [2.245, 6.961, 6.251], [9.739, 0.756, 5.465], [1.342, 10.108, 12.608], [7.605, 9.837, 9.895], [4.377, 3.445, 7.033], [8.325, 4.834, 6.813], [2.793, 5.748, 7.18], [3.972, 4.904, 6.401], [1.731, 2.239, 9.103], [9.006, 8.667, 5.792], [4.933, 8.962, 11.654], [6.314, 8.337, 12.096], [6.05, 4.673, 9.041], [8.722, 1.514, 13.089], [5.438, 9.182, 6.869], [8.047, 7.608, 6.59], [8.058, 1.578, 7.236], [9.972, 6.099, 13.016], [4.043, 8.002, 10.679], [2.16, 9.079, 8.002], [0.265, 2.458, 7.041], [9.608, 6.411, 8.824], [4.755, 3.789, 8.593], [6.851, 3.858, 10.174], [3.902, 6.457, 13.536], [2.782, 0.162, 13.101], [3.973, 8.956, 6.194], [10.394, 4.1, 11.26], [6.451, 1.424, 7.113], [7.773, 2.412, 12.12], [1.684, 7.142, 12.208], [10.213, 9.863, 7.672], [9.452, 5.261, 11.672], [9.507, 0.557, 12.004], [1.187, 9.284, 5.594], [5.59, 6.087, 9.686], [4.051, 0.759, 15.72], [9.506, 5.06, 7.926], [9.204, 6.372, 10.418], [2.784, 5.94, 12.517], [5.422, 9.258, 8.512], [1.712, 4.614, 7.652], [3.032, 2.526, 6.919], [6.487, 8.022, 6.463], [5.645, 2.652, 6.401], [4.045, 6.563, 9.943], [9.346, 2.083, 6.375], [3.34, 6.514, 8.492], [2.411, 8.58, 6.466], [6.914, 4.845, 7.66], [5.597, 3.707, 12.6], [8.411, 7.38, 8.199], [0.486, 9.602, 10.115], [9.845, 8.514, 12.173], [0.065, 9.91, 11.632], [0.404, 7.352, 8.595], [8.251, 6.157, 5.876], [1.647, 2.975, 7.674], [6.047, 0.08, 6.31], [0.35, 7.482, 13.04], [5.942, 1.275, 8.646], [6.967, 3.81, 11.796], [10.173, 9.781, 6.051], [6.165, 10.353, 9.478], [8.738, 3.546, 5.892], [5.223, 10.412, 10.852], [0.667, 8.96, 8.616], [2.172, 4.576, 13.152], [3.986, 9.556, 12.888], [2.693, 0.29, 14.788], [2.15, 5.498, 16.056], [2.031, 4.358, 22.003], [9.028, 4.351, 22.009], [0.279, 0.216, 21.711], [0.284, 6.941, 23.104], [7.195, 8.402, 19.321], [5.48, 9.351, 19.895], [7.282, 5.466, 21.724], [7.064, 0.35, 15.892], [7.282, 0.217, 21.718], [5.533, 5.797, 23.535], [0.263, 2.938, 21.52], [3.78, 1.688, 23.104], [9.036, 9.447, 19.838], [2.029, 0.548, 23.521], [1.994, 3.965, 19.87], [5.528, 2.986, 23.488], [3.269, 8.86, 17.626], [2.039, 8.241, 23.467], [3.798, 8.19, 21.516], [0.275, 1.689, 23.103], [9.382, 5.82, 16.243], [3.789, 6.943, 23.103], [7.62, 1.562, 17.362], [9.034, 8.238, 23.481], [0.647, 6.315, 18.643], [2.035, 5.801, 23.527], [2.022, 2.988, 23.47], [5.534, 9.603, 21.999], [0.097, 7.986, 19.468], [9.03, 0.543, 23.529], [3.783, 0.217, 21.709], [5.539, 8.239, 23.479], [7.252, 2.766, 19.311], [9.132, 0.184, 18.046], [5.534, 4.352, 22.012], [3.359, 1.062, 17.164], [3.914, 2.566, 19.439], [2.004, 9.093, 19.841], [5.352, 5.258, 18.004], [5.525, 0.543, 23.527], [9.146, 4.087, 19.878], [0.409, 1.149, 17.451], [7.278, 1.689, 23.111], [5.829, 7.071, 18.802], [9.03, 9.602, 22.002], [9.072, 1.609, 19.477], [9.037, 5.796, 23.533], [3.788, 2.938, 21.523], [9.092, 10.314, 15.905], [3.786, 5.465, 21.719], [2.0, 10.401, 18.119], [3.817, 3.79, 17.856], [5.195, 10.072, 15.808], [5.5, 4.09, 19.897], [9.021, 2.986, 23.487], [7.276, 2.936, 21.526], [2.032, 9.607, 21.996], [7.511, 0.767, 13.967], [0.28, 5.464, 21.718], [3.942, 8.091, 19.319], [0.293, 3.859, 17.775], [0.364, 2.674, 19.416], [7.281, 4.38, 17.996], [5.618, 1.626, 19.287], [0.618, 7.9, 14.544], [2.089, 5.026, 17.926], [7.522, 9.374, 17.585], [0.278, 8.188, 21.518], [7.286, 6.943, 23.11], [9.206, 5.253, 18.076], [7.288, 8.187, 21.521], [9.815, 2.161, 14.102], [2.109, 1.387, 19.507], [4.877, 1.965, 15.036], [0.412, 4.793, 14.75], [1.949, 3.153, 11.088], [5.461, 1.457, 12.737], [3.56, 7.367, 15.532], [5.081, 5.748, 16.179], [0.076, 1.009, 15.441], [3.495, 6.241, 18.752], [4.361, 4.335, 14.466], [0.231, 9.154, 17.838], [9.593, 8.022, 16.068], [8.751, 7.036, 18.99], [7.899, 8.302, 11.017], [3.15, 1.557, 12.456]]}, "structure_after_r2SCAN": {"cell_angstrom": [10.5, 10.5, 29.0], "elements": "O O O O O O Si Si Si O O O Si O Si Si Si Si O O O O O Si O O O Si O O Si O O O Si O O O Si O O Si O O O O O Si Si O Si O O O O O Si O O Si O Si O Si Si Si O O Si O O O O Hf Hf O Hf Hf O O Hf O O O Hf O O O O O O O Hf O Hf O O O O O Hf Hf O O O Hf Hf Hf O Hf O Hf O O O Hf O Hf O O O O O Hf O O O O O Hf O O Hf O Hf O O O Hf O O Hf Hf O O O O Ca Ca Ca Ca O Mg O Ca O Ca O Mg O", "tags": "1100110000001101000110000111010110110110110000010000101110000101010101111222211212222121212221212122212221121111211212122121111222121111111122121111111111111111", "positions_angstrom": [[7.638, 5.196, 12.221], [3.194, 5.512, 10.847], [2.245, 6.961, 6.251], [9.739, 0.756, 5.465], [1.171, 10.265, 12.549], [7.585, 9.855, 9.9], [4.377, 3.445, 7.033], [8.325, 4.834, 6.813], [2.793, 5.748, 7.18], [3.972, 4.904, 6.401], [1.731, 2.239, 9.103], [9.006, 8.667, 5.792], [4.853, 8.958, 11.577], [6.216, 8.356, 12.11], [6.05, 4.673, 9.041], [8.641, 1.375, 12.963], [5.438, 9.182, 6.869], [8.047, 7.608, 6.59], [8.058, 1.578, 7.236], [9.676, 6.33, 13.14], [3.989, 7.989, 10.619], [2.16, 9.079, 8.002], [0.265, 2.458, 7.041], [9.608, 6.411, 8.824], [4.755, 3.789, 8.593], [6.876, 3.85, 10.164], [3.76, 6.315, 13.371], [2.675, 0.152, 13.056], [3.973, 8.956, 6.194], [10.105, 4.008, 11.943], [6.451, 1.424, 7.113], [7.737, 2.55, 12.296], [1.482, 7.024, 12.121], [10.213, 9.863, 7.672], [9.221, 5.342, 11.844], [9.4, 0.665, 11.674], [1.187, 9.284, 5.594], [5.591, 6.076, 9.711], [4.012, 0.091, 15.592], [9.506, 5.06, 7.926], [9.264, 6.255, 10.424], [2.643, 5.848, 12.362], [5.422, 9.258, 8.512], [1.712, 4.614, 7.652], [3.032, 2.526, 6.919], [6.487, 8.022, 6.463], [5.645, 2.652, 6.401], [4.038, 6.541, 9.919], [9.346, 2.083, 6.375], [3.34, 6.514, 8.492], [2.411, 8.58, 6.466], [6.914, 4.845, 7.66], [5.401, 3.579, 12.431], [8.411, 7.38, 8.199], [0.583, 9.655, 10.068], [9.766, 8.597, 12.001], [-0.033, 10.002, 11.484], [0.404, 7.352, 8.595], [8.251, 6.157, 5.876], [1.647, 2.975, 7.674], [6.047, 0.08, 6.31], [0.237, 7.587, 12.961], [5.942, 1.275, 8.646], [6.838, 3.839, 11.8], [10.173, 9.781, 6.051], [6.153, 10.359, 9.453], [8.738, 3.546, 5.892], [5.176, 10.41, 10.795], [0.667, 8.96, 8.616], [2.052, 4.434, 12.85], [3.831, 9.569, 12.713], [2.555, -0.007, 14.712], [2.04, 4.644, 15.551], [1.873, 3.346, 21.478], [8.87, 3.34, 21.484], [0.122, -0.795, 21.187], [0.127, 5.93, 22.58], [7.046, 7.453, 18.798], [5.338, 8.398, 19.388], [7.124, 4.455, 21.2], [6.877, -0.336, 15.414], [7.124, -0.794, 21.194], [5.376, 4.786, 23.011], [0.106, 1.926, 20.996], [3.623, 0.677, 22.58], [8.866, 8.48, 19.329], [1.872, -0.463, 22.997], [1.859, 2.997, 19.325], [5.37, 1.974, 22.964], [3.177, 8.062, 17.21], [1.882, 7.23, 22.943], [3.64, 7.179, 20.991], [0.118, 0.678, 22.579], [9.282, 4.975, 15.725], [3.631, 5.932, 22.579], [7.445, 0.698, 16.964], [8.877, 7.227, 22.957], [0.486, 5.348, 18.155], [1.877, 4.79, 23.003], [1.865, 1.976, 22.946], [5.377, 8.591, 21.475], [-0.09, 7.021, 18.936], [8.873, -0.468, 23.004], [3.626, -0.794, 21.185], [5.381, 7.228, 22.954], [7.108, 1.824, 18.809], [8.965, -0.747, 17.541], [5.376, 3.341, 21.487], [3.369, 0.259, 17.082], [3.75, 1.584, 18.869], [1.823, 8.114, 19.337], [5.228, 4.314, 17.525], [5.368, -0.469, 23.002], [9.003, 3.132, 19.346], [0.272, 0.212, 17.007], [7.121, 0.678, 22.586], [5.654, 6.13, 18.326], [8.872, 8.591, 21.477], [8.926, 0.64, 19.005], [8.88, 4.784, 23.008], [3.631, 1.927, 20.998], [8.825, 9.528, 15.411], [3.628, 4.454, 21.195], [1.814, 9.484, 17.719], [3.679, 2.897, 17.31], [5.014, 9.3, 15.477], [5.333, 3.138, 19.369], [8.864, 1.975, 22.962], [7.119, 1.924, 21.001], [1.875, 8.595, 21.471], [7.426, 0.447, 13.6], [0.123, 4.452, 21.194], [3.797, 7.156, 18.858], [0.152, 2.926, 17.239], [0.197, 1.722, 18.884], [7.148, 3.463, 17.485], [5.488, 0.686, 18.872], [0.483, 8.285, 14.372], [1.936, 4.098, 17.404], [7.372, 8.439, 17.086], [0.121, 7.177, 20.994], [7.129, 5.931, 22.586], [9.074, 4.307, 17.528], [7.13, 7.176, 20.996], [9.802, 1.659, 14.06], [1.884, 0.408, 19.129], [4.965, 1.246, 14.972], [0.181, 3.948, 14.187], [1.712, 3.013, 11.084], [5.449, 1.352, 12.631], [3.669, 6.743, 15.446], [5.015, 4.956, 15.743], [0.072, -0.095, 14.883], [3.327, 5.366, 18.164], [3.899, 3.832, 14.171], [0.044, 8.218, 17.34], [9.23, 7.181, 15.497], [8.581, 6.077, 18.447], [7.795, 8.338, 11.025], [3.06, 1.628, 12.61]]}, "run_times": ["melt and quench of 2 cells with the learned potential PET-MAD, 64 runs (160 atoms): 1,933 to 5,438 s each on 4 vCPUs (AMD EPYC, Intel Xeon).", "r²SCAN relaxation, 127 runs (160 atoms): 93 to 488 s each on 16 vCPUs (AMD EPYC, Intel Xeon).", "HSE06 single point, 4 runs (160 atoms): 426 to 916 s each on 16 vCPUs (AMD EPYC, Intel Xeon)."]}